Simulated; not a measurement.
{"formula": "TiP2S6", "space_group": "Fdd2", "property": "relaxed structure and formation energy", "method": {"name": "r²SCAN+rVV10", "program": "dft"}, "notes": ["The hull is built from a list of measured and predicted phases of these elements, in the same method. Most of those were relaxed by a learned potential and then loosely by DFT, which in a few left the potential's cell as it was.", "In our tests the cohesive energies of 22 transition metals missed by 0.4 eV per atom on average, and a compound carries its elements' errors in proportion.", "A label such as S1 counts that element's sites, in the structure's order.", "The gap in r²SCAN+rVV10 is typically 20 to 30% too narrow, by our tests."], "caution": "Some of these results are doubtful; see the notes after them.", "structure": {"cell": {"a": 7.629, "b": 11.147, "c": 21.025}, "sites": [["Ti", "8a", 0, 0, 0], ["P", "16b", 0.112, 0.0626, 0.1625], ["S", "16b", 0.013, 0.23, 0.1722], ["S", "16b", 0.0182, 0.2178, 0.9879], ["S", "16b", 0.0182, 0.2713, 0.329]], "relaxed_in": "r²SCAN+rVV10", "before_relaxation": {"source": "a calculated one from the Materials Project", "space_group": "P1", "cell": {"a": 7.054, "b": 7.054, "c": 11.396, "alpha": 101.96, "beta": 101.96, "gamma": 109.29}, "sites": [["Ti", "1a", 0, 0, 0], ["Ti", "1a", 0.2409, 0.7491, 0.495], ["P", "1a", 0.1242, 0.0006, 0.3236], ["P", "1a", 0.202, 0.3263, 0.3231], ["P", "1a", 0.2367, 0.8703, 0.8259], ["P", "1a", 0.58, 0.9532, 0.8271], ["S", "1a", 0.0079, 0.9311, 0.4712], ["S", "1a", 0.0968, 0.6414, 0.6581], ["S", "1a", 0.1689, 0.1269, 0.8456], ["S", "1a", 0.1764, 0.7618, 0.9662], ["S", "1a", 0.269, 0.3218, 0.1579], ["S", "1a", 0.3833, 0.923, 0.3495], ["S", "1a", 0.4571, 0.5356, 0.4672], ["S", "1a", 0.5663, 0.0154, 0.6587], ["S", "1a", 0.6696, 0.7189, 0.8427], ["S", "1a", 0.7834, 0.2104, 0.9678], ["S", "1a", 0.8832, 0.8402, 0.1522], ["S", "1a", 0.9672, 0.4165, 0.3468]]}}, "values": {"formation_energy_eV_per_atom": -0.687, "energy_above_hull_meV_per_atom": 0, "cohesive_energy_eV_per_atom": 4.07, "band_gap_eV": 1.58, "gap_is_direct": false, "least_direct_gap_eV": 1.61, "density_g_per_cm3": 2.25, "volume_Å3_per_atom": 24.83, "magnetic_order": "none", "dimensions_of_bonding": 3, "is_polar": true, "nearest_neighbours_Å": {"P–S": 2.01, "Ti–S": 2.44}, "neighbours": {"Ti": "6 S (4 at 2.44 and 2 at 2.45 Å) [TiS₆ octahedron, angles 83 to 102°]", "P": "3 S (1 at 2.01, 1 at 2.02 and 1 at 2.03 Å) and 1 P at 2.21 Å", "S1": "1 P at 2.02 Å and 1 Ti at 2.45 Å (P–S–Ti 83°)", "S2": "1 P at 2.01 Å and 1 Ti at 2.44 Å (P–S–Ti 83°)", "S3": "1 P at 2.03 Å and 1 Ti at 2.44 Å (P–S–Ti 107°)"}, "lowest_mixture_of_other_formulas": [{"formula": "P4S7", "space_group": "P2_1/c", "share_of_atoms": 0.489, "formation_energy_eV_per_atom": -0.223, "structure_is_from": "the Materials Project"}, {"formula": "TiS2", "space_group": "P-3m1", "share_of_atoms": 0.267, "formation_energy_eV_per_atom": -1.515, "structure_is_from": "the Materials Project"}, {"formula": "TiP2S8", "space_group": "P-4n2", "share_of_atoms": 0.244, "formation_energy_eV_per_atom": -0.567, "structure_is_by_analogy": true}], "energy_above_that_mixture_meV_per_atom": -35}, "measured": ["Measured at an unlisted temperature: a = 7.440 Å, b = 10.842 Å and c = 21.535 Å (Jandali et al., Zeitschrift für anorganische und allgemeine Chemie 470, 39, 1980; COD 1528603). The relaxed volume is 2.9% larger. In the measured cell, the relaxed fractional coordinates put every atom within 0.10 Å of its measured place.", "Measured: volume 24.13 Å³/atom (diffraction)."], "notes_on_the_results": {"notes": ["DFT reaches this structure both by itself and after a learned potential has taken the relaxation's first steps. No distortion of lower symmetry was looked for, except any that an order of spins or orbitals brings, so the crystal may be unstable against one.", "The crystal's relaxation began in space group P1 with 18 atoms in the primitive cell, and ended within 0.03 Å of the higher symmetry of space group Fdd2.", "Through its 6 S, Ti shares edges with 2 P, and corners with 2 P. Through its 3 S, P shares an edge with 1 Ti, and a corner with 1 Ti.", "The formation energy is relative to ω-Ti (lower in r²SCAN+rVV10 than its usual form), black P (measured enthalpies usually start from red P or else from white P, which lies higher) and orthorhombic S₈.", "Learned potentials relaxed some other structures of this formula and put them higher, and DFT didn't calculate them, so one may still be lower. The nearest is in space group P4_2/m, and is estimated to lie about 55 meV per atom higher.", "The relaxed crystal is itself among the listed phases, one from the Materials Project, and the Materials Project or the COD lists a sample in its space group.", "No moments survive from a start with parallel spins.", "The band gap is indirect, from a point near k = (0.49, 0.29, 0.01) to Γ. The least direct gap lies at a point near k = (0.5, 0.17, 0). Here k is in the reciprocal axes of the conventional cell."], "on_the_method": {"known_error": "On compounds with a large volume per atom in our tests, it missed measured formation enthalpies by 0.06 eV per atom and volumes by 1.7% on average. Its competing phases and elements may have used any of our builds. Put on one zero, their energies agreed within 0.13 meV per atom in nine of ten, but about one magnetic run in fifty ended in another state."}}, "run_times": {"relaxation_and_ground_state": ["The learned potential PET-MAD, first guess at the structure, which DFT may not use (18 atoms): 11 s on 4 vCPUs (AMD EPYC).", "r²SCAN+rVV10 single point, 2 runs (18 atoms, 24 k-points, spin-polarised): 14 to 17 s each on 16 vCPUs (AMD EPYC).", "r²SCAN+rVV10 relaxation, 4 runs (18 atoms): from 11 s (18 k-points, 2 steps) to 24 s (24 k-points, 10 steps) on 16 vCPUs (AMD EPYC), summing to 70 s.", "r²SCAN+rVV10 single point with band energies, 2 runs (18 atoms, 24 k-points): 14 s (bands at 39 k-points) and 24 s (bands at 105 k-points) on 16 vCPUs (AMD EPYC).", "r²SCAN+rVV10 single point with band energies (18 atoms, 24 k-points, bands at 30 k-points): 12 s on 16 vCPUs (AMD EPYC).", "Together these used 41 vCPU-minutes."]}}